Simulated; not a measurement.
{"formula": "C18H14N4O2", "space_group": "P-1", "property": "spin–orbit splittings at the band edges", "method": {"name": "r²SCAN with spin–orbit coupling", "program": "dft", "known_error": "In our tests on 11 semiconductors with no atom heavier than tellurium, r²SCAN's split-off energies were typically 5% under the measured ones (in Carrier and Wei, arXiv:cond-mat/0403409), while its gaps are usually too narrow, and its spin splittings have had only one test against measurement (Sakano et al., arXiv:1205.3005)."}, "notes": ["The bands, and so the gap, were made self-consistent with spin–orbit coupling, with no atom moved.", "The crystal has an inversion, which with time reversal keeps every level twofold, so no band's spins are split.", "Coordinates of k are in the reciprocal axes of the conventional cell.", "The remaining notes are on the crystal's structure and ground state.", "In a crystal of molecules, the gap in r²SCAN+rVV10 was typically 35 to 45% narrower than by G₀W₀ in our tests."], "structure": {"cell": {"a": 5.709, "b": 7.596, "c": 8.685, "alpha": 81.65, "beta": 75.22, "gamma": 72.13}, "sites": [["C", "2i", 0.0266, 0.4345, 0.3533], ["C", "2i", 0.0438, 0.3571, 0.2013], ["C", "2i", 0.2105, 0.4698, 0.5629], ["C", "2i", 0.2384, 0.4037, 0.4168], ["C", "2i", 0.2498, 0.1498, 0.9039], ["C", "2i", 0.2923, 0.8044, 0.255], ["C", "2i", 0.3575, 0.2712, 0.9492], ["C", "2i", 0.3866, 0.0462, 0.7748], ["C", "2i", 0.3783, 0.933, 0.3059], ["H", "2i", 0.066, 0.1391, 0.9693], ["H", "2i", 0.1121, 0.7807, 0.3159], ["H", "2i", 0.2649, 1.0128, 0.4066], ["H", "2i", 0.3082, 0.9489, 0.7398], ["H", "2i", 0.3435, 0.4602, 0.1005], ["H", "2i", 0.3717, 0.4465, 0.6146], ["H", "2i", 0.4243, 0.3297, 0.3523], ["O", "2i", 0.1157, 0.714, 0.8116], ["N", "2i", 0.2514, 0.3696, 0.0851], ["N", "2i", 0.421, 0.702, 0.1315]], "relaxed_in": "r²SCAN+rVV10", "starting_structure": "a measured one from the Crystallography Open Database"}, "values": {"r²SCAN_gap_without_the_coupling_eV": 3.09, "r²SCAN_gap_with_the_coupling_eV": 3.09, "valence_top_at": "zone-boundary point k = (0.5, 0, 0)", "conduction_bottom_at": "zone-boundary point k = (0.5, 0, 0.5)", "valence_spin_splitting_meV": 0, "valence_spin_splitting_coefficient_α_eV_Å": 0, "conduction_spin_splitting_meV": 0, "conduction_spin_splitting_coefficient_α_eV_Å": 0}, "ground_state": {"method": "r²SCAN+rVV10", "program": "dft", "energy_above_hull_meV_per_atom": 193, "magnetic_order": "none"}, "notes_on_the_results": {"notes": ["Without the coupling, neither edge is a threefold level that lies clear of the other bands, so no split-off energy is given.", "The remaining notes are on the crystal's structure and ground state.", "Its volume ends 7% smaller than in the measured structure from which it began. The calculation leaves out thermal and zero-point expansion."]}, "run_times": {"this_property": ["r²SCAN single point, 2 runs (38 atoms): 5 s (32 k-points) and 13 s (120 k-points) on 16 vCPUs (AMD EPYC).", "r²SCAN single point with band energies, 2 runs (38 atoms, 32 k-points): 7 s (bands at 14 k-points) and 12 s (bands at 114 k-points) on 16 vCPUs (AMD EPYC).", "r²SCAN+SOC single point with band energies (38 atoms, 32 k-points, with a search for the band edges over many further k-points): 18 s on 16 vCPUs (AMD EPYC).", "Together these used 15 vCPU-minutes."]}}